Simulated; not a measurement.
{"formula": "PbReO4Cl", "space_group": "Pmn2_1", "property": "refractive index and optical absorption", "method": {"name": "r²SCAN by independent particles, moved to HSE06's gap, without excitons, local fields, phonons or spin–orbit coupling", "program": "dft", "known_error": "In our tests on 54 crystals with direct gaps over 1.2 eV, it missed the refractive index measured below the gap by 3% on average, while Abbe numbers were about a quarter too high, and absorption near the edge was often only half the measured."}, "notes": ["If p, d or f levels of Pb and Re form a band edge, spin–orbit coupling mixes them, which can brighten a weak or forbidden transition, though not one that parity forbids.", "The onsets share the error of HSE06's gap. In our tests on 35 oxides of early transition metals to which it gave over 4 eV, HSE06's gap was always wider than the measured one, mostly an edge of absorption, by 1.0 eV on average.", "In our tests on five halides of Tl or Pb, HSE06's gap with the coupling was 0.4 to 1.0 eV narrower than the measured one.", "Coordinates of k are in the reciprocal axes of the conventional cell.", "The remaining notes are on the crystal's structure and ground state.", "The gap in r²SCAN is typically 20 to 30% too narrow, by our tests.", "With spin–orbit coupling a gap in r²SCAN is usually too narrow, so it needn't be nearer the real one than the gap without."], "caution": "Some of these results are doubtful; see the notes after them.", "values": {"refractive_index_at_long_wavelengths": 2.12, "electronic_permittivity": 4.51, "refractive_index_at_589_nm": 2.19, "refractive_index_at_589_nm_by_polarisation": {"along a": 2.21, "along b": 2.21, "along c": 2.16}, "birefringence_at_long_wavelengths": 0.035, "birefringence_at_589_nm": 0.044, "abbe_number": 23, "onset_of_direct_absorption_at_1_per_μm_eV": 4.72, "onset_above_band_gap_eV": 0.17, "onset_of_direct_absorption_at_10_per_μm_eV": 4.77, "direct_absorption_at_589_nm_per_μm": 0, "efficiency_of_an_ideal_solar_cell_0.5_μm_thick_by_direct_absorption_percent": 0.0}, "structure": {"cell": {"a": 5.719, "b": 9.446, "c": 4.515}, "sites": [["Pb", "2a", 0, 0.1774, 0], ["Re", "2a", 0, 0.6301, 0.0079], ["O", "2a", 0, 0.4559, 0.8926], ["O", "2a", 0, 0.6291, 0.3869], ["O", "4b", 0.2483, 0.2807, 0.3982], ["Cl", "2a", 0, 0.9632, 0.4337]], "relaxed_in": "r²SCAN", "starting_structure": "a measured one from the Crystallography Open Database"}, "ground_state": {"method": "r²SCAN", "program": "dft", "energy_above_hull_meV_per_atom": 0, "magnetic_order": "none"}, "notes_on_the_results": {"notes": ["Every transition is moved up by 0.79 eV, which makes the least direct gap 4.70 eV, as in HSE06. The band gap in HSE06 is 4.55 eV, and without phonons nothing is absorbed between the two.", "The transition across r²SCAN's least direct gap, at a point near k = (0.2, 0, 0), is forbidden or nearly so: its Kane energy 2|p|²/m is under 0.01 eV. The first transition at that point whose mean Kane energy is 1 eV or more lies 1.21 eV higher. But absorption is strong just above that gap, so the transition across the least direct gap doesn't describe the edge.", "The polarisations' onsets lie close together: their spread, from where one reaches 1 per μm to where all do, is 0.04 eV.", "Up to 12 eV, the mean ε₂, smoothed, has peaks of 4.3 at 4.9 eV, 6.8 at 6.2 eV, 6.6 at 7.0 eV and 6.0 at 8.4 eV.", "Spin–orbit coupling, which is left out, narrows the least direct gap by 0.41 eV, and may move the onsets by as much."]}, "run_times": {"this_property": ["HSE06 single point with band energies (14 atoms, 24 k-points, bands at 4 k-points): 67 s on 16 vCPUs (AMD EPYC).", "r²SCAN single point with independent-particle optics, 2 runs (14 atoms, 90 k-points): 43 s (1 k-point for the optics, 37 empty bands) and 6.1 min (60 empty bands) on 4 vCPUs (Intel Xeon).", "Together these used 45 vCPU-minutes."]}}